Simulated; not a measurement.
{"material": "Fm-3m Al(100) on P-62m Yb₃Si₅(10-10)", "family": "joints between two conductors", "design": {"substrate": "Yb3Si5", "film": "Al", "fit": 1}, "method": "One abrupt interface between two stoichiometric slabs in vacuum, at 0 K, with the film strained to the substrate. Indices are on the axes of each space group's standard setting. Each crystal was relaxed beforehand in r²SCAN+rVV10 in VASP. The learned potential PET-MAD ranked its faces and endings, and with D3 chose the arrangement, and but for magnetic metals and some other magnets set the film's thinning and inner displacements and each slab's far face, which DFT holds as they are. r²SCAN+rVV10 in our DFT code (PAW, 480 eV, dipole correction) relaxed up to 6 Å on each side of the interface, and the same atoms of each slab alone, for up to three pairs of endings. The values are those of the pair with the highest work of separation less the cost of its two cuts, which is the potential's less what the bare slabs gain in DFT.", "check_against_measurements": {"summary": "The works were compared with published values for 30 pairs. The 6 pairs of solid elements, whose values rest on estimated surface energies, were 0.27 J/m² off (root mean square), but the 24 of a metal on a carbide, nitride or boride, mostly measured as liquid drops and then raised by 28% (the median by which the solid metals' calculated surface energies exceed their liquids' measured surface tensions), were 1.3 J/m² too high on average, and their differences hardly beat predicting none (1.15 against 1.26 J/m²). The work functions of 41 faces, nearly all of elements, were 0.31 eV off, and 0.11 eV too low on average. Works between other compounds, and the distance, are unchecked. About a fifth of the library was added after this comparison: most of its magnets, ordered alloys and semimetals, every crystal of over 24 atoms, and those with Pr, Nd or a noble gas.", "properties": {"work of separation": {"bar": "missed, with an error in a change of 1.18 J/m², against a bar of 0.45 and 1.44 for predicting no change", "least_change_taken_as_resolved": "1.45 J/m²"}, "contact potential": {"bar": "missed, with an error in a change of 0.41 eV, against a bar of 0.30 and 0.82 for predicting no change", "least_change_taken_as_resolved": "0.45 eV"}}}, "warnings": ["Nothing tests how far the two crystals would react in time, or whether this interface could be grown. Other faces, endings or oxygen contents can give very different values."], "caution": "Some of these results are doubtful; see the notes after them.", "substrate": {"formula": "Yb3Si5", "space_group": "P-62m", "lattice_lengths_A": null, "face": "(10-10)", "cells_in_the_ending": 1, "outer_planes_before_relaxing": "YbSi₂, YbSi₂ at 2.1 Å", "on_the_relaxed_bare_face": "each element's outermost atom lies at a depth of 0.0 Å for Si and 0.2 Å for Yb", "bare_work_function_eV": null}, "film": {"formula": "Al", "space_group": "Fm-3m", "lattice_lengths_A": null, "face": "(100)", "cells_in_the_ending": 1, "outer_planes_before_relaxing": "Al, Al at 2.0 Å", "note": "The lattice lengths are the unstrained crystal's, and the bare levels the strained film's.", "bare_work_function_eV": 4.33}, "fit": null, "values": {"work_of_separation_J_per_m2": 1.71, "shortest_distance_across_A": 2.48, "contact_potential_eV": null}, "standard_errors": {"work_of_separation_J_per_m2": 0.02, "contact_potential_eV": null, "shortest_distance_across_A": 0.02}, "definitions": {"work_of_separation_J_per_m2": "The energy to part the interface into two relaxed slabs, with the film still strained.", "shortest_distance_across_A": "The shortest distance between an atom of the substrate and one of the film.", "contact_potential_eV": "The film's work function less the substrate's, on the bare faces that join.", "standard_errors": "Rough allowances for tied endings, a field in a slab, charge in r²SCAN's bands or a semimetal's gap on the k-mesh. They aren't statistical, and leave out the method's own error."}, "search": ["the learned potential PET-MAD, with D3's dispersion, relaxed 32 placings of 2 pairs of endings, and has a work of separation of 1.44 J/m² for this one", "Yb₃Si₅ ends, before relaxing and in one cell of its face, in YbSi₂, YbSi₂ at 2.1 Å", "the potential has no spin, and was given Ca in place of Yb"], "other_endings": null, "bonding": "shortest distance across 2.48 Å (Al–Si, the film's atom first); contacts within 1.17 times their covalent radii and 0.7 Å of both atoms' shortest: Al–Si 7.8 per nm² at 2.48–2.71 Å, Al–Yb 7.8 per nm² at 2.93–3.17 Å", "structure": {"cell_A": [[8.395, 0.0, 0.0], [0.0, 13.704, 0.0], [0.0, 0.0, 35.84]], "symbols": "Yb Si Si Si Yb Yb Si Si Yb Si Si Si Yb Yb Si Si Yb Si Si Si Yb Yb Si Si Yb Si Si Si Yb Yb Si Si Yb Si Si Si Yb Yb Si Si Yb Si Si Si Yb Yb Si Si Yb Si Si Si Yb Yb Si Si Yb Si Si Si Yb Yb Si Si Al Al Al Al Al Al Al Al Al Al Al Al Al Al Al Al Al Al Al Al Al Al Al Al Al Al Al Al Al Al Al Al Al Al Al Al Al Al Al Al Al Al Al Al Al Al Al Al Al Al Al Al Al Al Al Al Al Al Al Al Al Al Al Al Al Al Al Al Al Al Al Al Al Al Al Al Al Al Al Al Al Al Al Al Al Al Al Al Al Al", "substrate_atoms": 64, "positions_from_the_learned_potential_A": [[0.0, 4.48, 6.76], [2.1, 2.35, 6.62], [2.1, 5.65, 8.66], [2.1, 3.31, 8.7], [0.0, 1.08, 8.58], [0.0, 4.52, 10.74], [2.1, 6.83, 10.69], [2.1, 2.3, 10.81], [0.0, 1.11, 12.68], [2.11, 5.58, 12.68], [2.09, 2.38, 14.58], [2.14, 0.02, 14.67], [0.0, 4.55, 14.57], [8.39, 1.07, 16.41], [1.89, 3.38, 16.75], [1.89, 5.72, 16.72], [0.0, 11.33, 6.76], [2.1, 9.2, 6.62], [2.1, 12.5, 8.66], [2.1, 10.16, 8.7], [0.0, 7.93, 8.58], [0.0, 11.37, 10.74], [2.1, 13.69, 10.69], [2.1, 9.15, 10.81], [0.0, 8.0, 12.68], [2.11, 12.44, 12.69], [2.13, 9.24, 14.62], [2.1, 6.88, 14.65], [8.39, 11.42, 14.68], [8.39, 8.11, 16.4], [2.13, 10.2, 16.85], [2.14, 12.61, 16.83], [4.2, 4.48, 6.76], [6.3, 2.35, 6.62], [6.3, 5.65, 8.66], [6.3, 3.31, 8.7], [4.2, 1.08, 8.58], [4.2, 4.52, 10.74], [6.3, 6.83, 10.69], [6.3, 2.3, 10.81], [4.19, 1.14, 12.68], [6.29, 5.58, 12.68], [6.31, 2.39, 14.57], [6.25, 0.02, 14.66], [4.2, 4.58, 14.72], [4.2, 1.33, 16.47], [6.5, 3.39, 16.74], [6.51, 5.72, 16.72], [4.2, 11.33, 6.76], [6.3, 9.2, 6.62], [6.3, 12.5, 8.66], [6.3, 10.16, 8.7], [4.2, 7.93, 8.58], [4.2, 11.37, 10.74], [6.3, 13.69, 10.69], [6.3, 9.15, 10.81], [4.2, 7.99, 12.69], [6.29, 12.43, 12.69], [6.26, 9.24, 14.6], [6.29, 6.88, 14.65], [4.19, 11.42, 14.72], [4.2, 7.88, 16.5], [6.25, 10.2, 16.83], [6.25, 12.61, 16.81], [4.23, 7.33, 29.22], [2.83, 8.7, 27.17], [4.23, 7.33, 25.13], [2.81, 8.7, 23.09], [4.22, 7.34, 21.1], [2.79, 8.77, 19.05], [4.23, 4.59, 29.22], [2.83, 5.96, 27.17], [4.23, 4.59, 25.13], [2.82, 5.94, 23.07], [4.22, 4.59, 21.02], [2.88, 6.05, 19.01], [4.23, 1.85, 29.22], [2.83, 3.22, 27.17], [4.23, 1.85, 25.13], [2.82, 3.24, 23.07], [4.22, 1.83, 21.1], [2.87, 3.13, 19.03], [4.23, 12.81, 29.22], [2.83, 0.48, 27.17], [4.23, 12.81, 25.13], [2.81, 0.48, 23.09], [4.22, 12.83, 21.1], [2.79, 0.39, 19.03], [4.23, 10.07, 29.22], [2.83, 11.44, 27.17], [4.23, 10.07, 25.13], [2.84, 11.44, 23.13], [4.22, 10.05, 21.1], [2.83, 11.43, 19.16], [7.02, 7.33, 29.22], [5.62, 8.7, 27.17], [7.02, 7.33, 25.13], [5.64, 8.7, 23.08], [7.02, 7.29, 21.05], [5.67, 8.77, 19.04], [7.02, 4.59, 29.22], [5.62, 5.96, 27.17], [7.02, 4.59, 25.13], [5.63, 5.94, 23.07], [7.04, 4.59, 20.9], [5.56, 6.05, 19.01], [7.02, 1.85, 29.22], [5.62, 3.22, 27.17], [7.02, 1.85, 25.13], [5.63, 3.24, 23.07], [7.02, 1.89, 21.05], [5.56, 3.12, 19.03], [7.02, 12.81, 29.22], [5.62, 0.48, 27.17], [7.02, 12.81, 25.13], [5.64, 0.48, 23.08], [7.02, 12.79, 21.1], [5.67, 0.39, 19.01], [7.02, 10.07, 29.22], [5.62, 11.44, 27.17], [7.02, 10.07, 25.13], [5.62, 11.44, 23.13], [7.02, 10.1, 21.1], [5.6, 11.43, 19.16], [1.43, 7.33, 29.22], [0.03, 8.7, 27.17], [1.43, 7.33, 25.13], [0.03, 8.69, 23.12], [1.43, 7.29, 21.05], [0.03, 8.76, 19.27], [1.43, 4.59, 29.22], [0.03, 5.96, 27.17], [1.43, 4.59, 25.13], [0.03, 5.94, 23.06], [1.4, 4.59, 20.9], [0.02, 6.0, 18.75], [1.43, 1.85, 29.22], [0.03, 3.22, 27.17], [1.43, 1.85, 25.13], [0.03, 3.24, 23.05], [1.43, 1.89, 21.06], [0.01, 3.17, 18.74], [1.43, 12.81, 29.22], [0.03, 0.48, 27.17], [1.43, 12.81, 25.13], [0.03, 0.49, 23.12], [1.43, 12.79, 21.11], [0.03, 0.41, 19.28], [1.43, 10.07, 29.22], [0.03, 11.44, 27.17], [1.43, 10.07, 25.13], [0.03, 11.44, 23.12], [1.43, 10.09, 21.11], [8.38, 11.43, 18.07]], "relaxed_positions_A": [[0.0, 4.48, 6.76], [2.1, 2.35, 6.62], [2.1, 5.65, 8.66], [2.1, 3.31, 8.7], [0.0, 1.08, 8.58], [0.0, 4.52, 10.74], [2.1, 6.83, 10.69], [2.1, 2.3, 10.81], [0.0, 1.02, 12.59], [2.11, 5.48, 12.64], [2.1, 2.47, 14.31], [2.13, 0.07, 14.54], [0.0, 4.65, 14.59], [8.4, 1.14, 16.21], [1.94, 3.4, 16.52], [1.93, 5.78, 16.58], [0.0, 11.33, 6.76], [2.1, 9.2, 6.62], [2.1, 12.5, 8.66], [2.1, 10.16, 8.7], [0.0, 7.93, 8.58], [0.0, 11.37, 10.74], [2.1, 13.69, 10.69], [2.1, 9.15, 10.81], [0.0, 7.9, 12.59], [2.11, 12.33, 12.66], [2.14, 9.34, 14.35], [2.11, 6.94, 14.52], [8.4, 11.52, 14.7], [8.4, 8.18, 16.19], [2.16, 10.21, 16.63], [2.14, 12.68, 16.68], [4.2, 4.48, 6.76], [6.3, 2.35, 6.62], [6.3, 5.65, 8.66], [6.3, 3.31, 8.7], [4.2, 1.08, 8.58], [4.2, 4.52, 10.74], [6.3, 6.83, 10.69], [6.3, 2.3, 10.81], [4.2, 1.04, 12.59], [6.29, 5.48, 12.64], [6.3, 2.47, 14.31], [6.27, 0.08, 14.53], [4.2, 4.66, 14.7], [4.2, 1.36, 16.29], [6.46, 3.4, 16.52], [6.48, 5.78, 16.57], [4.2, 11.33, 6.76], [6.3, 9.2, 6.62], [6.3, 12.5, 8.66], [6.3, 10.16, 8.7], [4.2, 7.93, 8.58], [4.2, 11.37, 10.74], [6.3, 13.69, 10.69], [6.3, 9.15, 10.81], [4.2, 7.9, 12.6], [6.29, 12.33, 12.66], [6.27, 9.34, 14.34], [6.29, 6.94, 14.52], [4.2, 11.51, 14.72], [4.2, 7.94, 16.32], [6.24, 10.21, 16.62], [6.26, 12.68, 16.68], [4.22, 7.34, 29.01], [2.82, 8.71, 26.96], [4.22, 7.34, 24.92], [2.81, 8.71, 22.92], [4.22, 7.37, 20.94], [2.8, 8.78, 18.86], [4.22, 4.6, 29.01], [2.82, 5.97, 26.96], [4.22, 4.6, 24.92], [2.81, 5.96, 22.88], [4.22, 4.6, 20.83], [2.88, 6.08, 18.85], [4.22, 1.86, 29.01], [2.82, 3.23, 26.96], [4.22, 1.86, 24.92], [2.81, 3.24, 22.89], [4.22, 1.84, 20.93], [2.87, 3.14, 18.84], [4.22, 12.82, 29.01], [2.82, 0.49, 26.96], [4.22, 12.82, 24.92], [2.81, 0.49, 22.91], [4.22, 12.86, 20.9], [2.81, 0.43, 18.84], [4.22, 10.08, 29.01], [2.82, 11.45, 26.96], [4.22, 10.08, 24.92], [2.83, 11.45, 22.93], [4.22, 10.06, 20.92], [2.79, 11.45, 18.99], [7.02, 7.34, 29.01], [5.62, 8.71, 26.96], [7.02, 7.34, 24.92], [5.63, 8.71, 22.92], [7.01, 7.32, 20.87], [5.65, 8.78, 18.85], [7.02, 4.6, 29.01], [5.62, 5.97, 26.96], [7.02, 4.6, 24.92], [5.62, 5.96, 22.88], [7.04, 4.6, 20.72], [5.55, 6.08, 18.85], [7.02, 1.86, 29.01], [5.62, 3.23, 26.96], [7.02, 1.86, 24.92], [5.62, 3.24, 22.89], [7.01, 1.88, 20.87], [5.56, 3.14, 18.84], [7.02, 12.82, 29.01], [5.62, 0.49, 26.96], [7.02, 12.82, 24.92], [5.63, 0.49, 22.91], [7.02, 12.81, 20.92], [5.64, 0.43, 18.83], [7.02, 10.08, 29.01], [5.62, 11.45, 26.96], [7.02, 10.08, 24.92], [5.61, 11.45, 22.93], [7.02, 10.1, 20.93], [5.63, 11.45, 18.98], [1.42, 7.34, 29.01], [0.02, 8.71, 26.96], [1.42, 7.34, 24.92], [0.02, 8.7, 22.93], [1.42, 7.32, 20.87], [0.02, 8.78, 19.06], [1.42, 4.6, 29.01], [0.02, 5.97, 26.96], [1.42, 4.6, 24.92], [0.02, 5.96, 22.86], [1.4, 4.6, 20.72], [0.01, 6.06, 18.52], [1.42, 1.86, 29.01], [0.02, 3.23, 26.96], [1.42, 1.86, 24.92], [0.02, 3.24, 22.86], [1.42, 1.88, 20.88], [0.01, 3.18, 18.53], [1.42, 12.82, 29.01], [0.02, 0.49, 26.96], [1.42, 12.82, 24.92], [0.02, 0.5, 22.93], [1.42, 12.81, 20.93], [0.02, 0.42, 19.05], [1.42, 10.08, 29.01], [0.02, 11.45, 26.96], [1.42, 10.08, 24.92], [0.02, 11.46, 22.91], [1.42, 10.1, 20.94], [8.4, 11.42, 17.86]], "largest_force_eV_per_A": 0.028}, "notes_on_the_results": {"warnings": ["The crystals have begun to react or mix, and the values include that. These atoms have lost at least half of their shortest bonds to their own crystal, and are bonded to the other: 1 Al of Al (from Al to Si).", "Another pair of endings ties with the first, in this ranking or in the potential's alone, so its values could have come first."], "why_null": "Values of lattice_lengths_A, bare_work_function_eV, fit, contact_potential_eV and other_endings that aren't known to be sound are left out."}, "run_times": ["structure search with the learned potential PET-MAD and D3 (154 atoms): 225 s on 16 vCPUs (AMD EPYC).", "r²SCAN+rVV10 relaxation of a slab in our DFT code, 5 runs (64 to 154 atoms): 385 to 3,759 s each on 16 vCPUs (AMD EPYC).", "r²SCAN+rVV10 single point of a slab in our DFT code, 4 runs (64 to 154 atoms): 202 to 1,097 s each on 16 vCPUs (AMD EPYC, Intel Xeon).", "r²SCAN+rVV10 relaxation of a slab in our DFT code (90 atoms): 56 s on 16 vCPUs (AMD EPYC).", "r²SCAN+rVV10 single point of a slab in our DFT code (90 atoms): 21 s on 16 vCPUs (AMD EPYC)."]}